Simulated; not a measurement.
{"formula": "Y3ScO6", "space_group": "Cmc2_1", "property": "band gap under pressure", "method": {"name": "r²SCAN, from cells of slightly less and more volume with the shape and atoms relaxed, at 0 K", "program": "dft", "known_error": "In our tests of r²SCAN on nine mostly stiff crystals without moments, the gap's dE/d ln V was on average 1.0 eV from the measured one and its dE/dP 7 meV per GPa, though a soft crystal's error per GPa can be many times that."}, "notes": ["The remaining notes are on the crystal's structure and ground state.", "The gap in r²SCAN is typically 20 to 30% too narrow, by our tests."], "caution": "Some of these results are doubtful; see the notes after them.", "values": {"gap_slope_with_pressure_meV_per_GPa": 2.2, "gap_slope_with_log_volume_eV": -0.33, "least_direct_gap_slope_with_log_volume_eV": -0.33, "hydrostatic_bulk_modulus_GPa": 147}, "structure": {"cell": {"a": 8.909, "b": 10.938, "c": 5.533}, "sites": [["Y", "4a", 0, 0.1028, 0], ["Y", "8b", 0.1998, 0.3874, 0.053], ["Sc", "4a", 0, 0.3388, 0.57], ["O", "4a", 0, 0.2775, 0.2254], ["O", "4a", 0, 0.4825, 0.8346], ["O", "8b", 0.1557, 0.2477, 0.7494], ["O", "8b", 0.1608, 0.0147, 0.2743]], "relaxed_in": "r²SCAN", "starting_structure": "a calculated one from the Alexandria database"}, "ground_state": {"method": "r²SCAN", "program": "dft", "energy_above_hull_meV_per_atom": 66, "band_gap_eV": 4.3, "magnetic_order": "none"}, "notes_on_the_results": {"notes": ["With 2% less and more volume (steps of 0.02 in ln V), and the shape and atoms relaxed, the pressure changes by +3.07 and −2.81 GPa, which is a bulk modulus of 147 GPa. Each 1% of volume changes a by 0.39%, b by 0.33% and c by 0.28%.", "The r²SCAN gap changes by +8 meV when squeezed and by −5 meV when stretched, so dE/d ln V is −0.33 eV and dE/dP is 2.2 meV per GPa.", "The gap stays direct, so the least direct gap has nearly the same slope.", "A slope of under 1 eV in the volume is within the method's error, so even its sign is unsure.", "The remaining notes are on the crystal's structure and ground state.", "The crystal lies 66 meV per atom above another structure of this formula, one built by analogy with a form of Ho₃ScO₆, in space group R-3."]}, "run_times": {"this_property": ["r²SCAN relaxation in a fixed cell, 6 runs (20 atoms, 180 k-points): from 12 s (1 step) to 28 s (4 steps) on 16 vCPUs (AMD EPYC), summing to 2.3 min.", "r²SCAN single point with band energies, 3 runs (20 atoms, 36 k-points, bands at 21 k-points): 19 to 20 s each on 4 vCPUs (AMD EPYC), summing to 58 s.", "Together these used 41 vCPU-minutes."]}}